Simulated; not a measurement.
{"formula": "HgCd2O3", "space_group": "R-3m", "property": "barrier to an ion's migration", "of": {"ion": "O", "charge": -2, "mechanism": "vacancy", "path": "the easiest"}, "method": {"name": "r²SCAN in a supercell, on paths from nudged elastic bands in the learned potential PET-MAD", "program": "The DFT code, with UPET 0.3.1 and ASE 3.30 for the paths", "known_error": "For doubly charged ions in crystals without moments we have compared only four barriers with measurements, which plain r²SCAN missed by 0.1 to 0.3 eV, three of them too low."}, "notes": ["The values leave out spin–orbit coupling.", "The remaining notes are on the crystal's structure and ground state.", "The gap of an oxide of Zn, Cd, In or tetravalent Sn in r²SCAN is often half the real one."], "values": {"barrier_eV": null}, "structure": {"cell": {"a": 3.42, "c": 26.827}, "sites": [["Hg", "3a", 0, 0, 0], ["Cd", "6c", 0, 0, 0.2161], ["O", "3b", 0, 0, 0.5], ["O", "6c", 0, 0, 0.0736]], "relaxed_in": "r²SCAN", "starting_structure": "a calculated one from the Alexandria database"}, "ground_state": {"method": "r²SCAN", "program": "dft", "energy_above_hull_meV_per_atom": 7, "magnetic_order": "none"}, "notes_on_the_results": {"notes": ["No barrier is given, since with the charge of O as a simple ion, the vacancy's supercell has no gap left, so either that isn't its charge or the supercell is too small.", "The search ran in the learned potential PET-MAD, in a supercell of 96 atoms that repeats every 11.9 Å, with the crystal's lattice held. The vacancy is made by removing O²⁻, against a uniform background charge.", "As the potential relaxes it in this supercell, without DFT, the vacancy is lowest at O1. It is 0.04 eV higher at O2. In r²SCAN, O1 is the lowest, and O2 is 1.18 eV higher.", "Energies are counted from the vacancy's lowest form, and the potential's values, in the same supercell, are in brackets. Those values and all of the potential's other figures below come from structures that the potential relaxed and DFT didn't. The vacancy's hop calculated in r²SCAN is one from O2 to O2, of 3.42 Å along a, with its saddle at 1.30 eV (1.17).", "For the lowest vacancy, DFT's energy is that of a structure which the potential relaxed and DFT didn't. The potential's own energies, on structures that it relaxed and DFT didn't, give 1.17 eV in this supercell. Taken as they stand, DFT's give a path in the ab plane at 1.30 eV. That figure fails a check, so it may be far off, and doesn't count as a value.", "In the supercell the potential has 1.17 eV for the saddle that limits its own easiest path, and on the same structures, with no atom moved, a second potential, PET-OMat, has 1.03 eV."]}, "run_times": {"this_property": ["The learned potential PET-MAD, relaxations and nudged elastic bands for a vacancy's hops, then single points of the smaller cell in PET-OMat (95 atoms, at least 6 paths, minima and saddles relaxed again with 191 atoms): 9.5 min on 16 vCPUs (Intel Xeon).", "The learned potential PET-MAD, finite-difference Hessian to precondition DFT's steps, 3 runs (95 atoms): 93 s to 1.8 min each on 4 vCPUs (AMD EPYC), summing to 4.9 min.", "r²SCAN single point, 3 runs (95 atoms, 4 k-points, charged cell): 29 to 51 s each on 4 vCPUs (AMD EPYC), summing to 2.1 min.", "r²SCAN single point, 3 runs (95 atoms, 4 k-points, charged cell): 20 to 28 s each on 16 vCPUs (AMD EPYC), summing to 70 s.", "Together these used 3.3 vCPU-hours."]}}